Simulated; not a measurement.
{"formula": "NbVNi4", "space_group": "C2/m", "property": "orbital make-up of the electronic states", "method": {"name": "r²SCAN, with Löwdin's projections of the states", "program": "our DFT code", "known_error": "In our tests on 61 crystals, our DFT code and VASP agreed within 0.05 eV on a centre and 1 point on a share nine times in ten, but another choice of orbitals often changes a share by 10 to 60% of itself, and typically moves a centre by 0.1 eV, or by 0.3 for an early metal's d and 0.7 for a metal's p."}, "notes": ["Our DFT code projects the states on free atoms' orbitals, made orthogonal by Löwdin's method, and our own script averages over energy, so counts and shares are approximate.", "A shell's centre is the mean energy of the middle 80% of its filled states, over all its element's atoms, and its marks are the means around their 10% and 90% points. Its count includes its share of the bonds, so a formally empty shell has one too.", "Energies are from the Fermi level, and states are counted down to −12 eV, or −17 for Nb 4d and V 3d. A shell may have gaps between its marks, so its centre is a mean and needn't be a level. Weight in a distant band can pull a mark far out, and the centre too.", "Densities of states are of both spins, and are converged to about 5%, except beside narrow peaks and in dips. Those at the Fermi level are averaged over about 0.1 eV, so beside a steep edge they take in its tail.", "The rest of the states lies in shells that aren't named, such as most elements' outer s, or in no orbital, as between the atoms. Most metals' empty p shells aren't projected on, so their neighbours' counts and shares take in part of that weight."], "caution": "The crystal's structure or ground state is in some doubt; see the notes after the results.", "structure": {"cell": {"a": 8.153, "b": 3.528, "c": 5.292, "beta": 108.86}, "sites": [["Nb", "2a", 0, 0, 0], ["V", "2c", 0, 0, 0.5], ["Ni", "4i", 0.328, 0, 0.6566], ["Ni", "4i", 0.3329, 0, 0.1756]], "relaxed_in": "r²SCAN", "starting_structure": "a calculated one from the Alexandria database"}, "values": {"filled_shells": {"Nb 4d": {"electrons_per_atom": 4.5, "centre_eV": -2.98, "lower_mark_eV": -4.9, "upper_mark_eV": -0.7}, "V 3d": {"electrons_per_atom": 3.9, "centre_eV": -2.12, "lower_mark_eV": -4.3, "upper_mark_eV": -0.4}, "Ni 3d": {"electrons_per_atom": 8.8, "centre_eV": -2.13, "lower_mark_eV": -3.8, "upper_mark_eV": -0.8}}, "states_at_the_fermi_level_per_eV_per_atom": 0.68, "mean_states_per_eV_per_atom_in_ranges_from_the_fermi_level": {"−1.5 to 0 eV": 1.62, "−0.3 to 0 eV": 0.83, "0 to 0.3 eV": 0.62, "0 to 1.5 eV": 0.77}, "shares_at_the_fermi_level_percent": {"Ni 3d": 49, "V 3d": 23, "Nb 4d": 15, "the rest": 13}, "states_at_the_fermi_level_per_eV_per_atom_of_its_element": {"Nb 4d": 0.6, "V 3d": 0.95, "Ni 3d": 0.5}}, "ground_state": {"method": "r²SCAN", "program": "our DFT code", "energy_above_hull_meV_per_atom": 45, "magnetic_order": "antiferromagnetic"}, "notes_on_the_results": {"notes": ["Within 1.5 eV of the Fermi level the density of states, per eV and atom and averaged over about 0.1 eV, is highest (2.61) at −0.95 eV. Within 1.5 eV of the Fermi level it is lowest (0.53) at +0.95 eV.", "The remaining notes are on the crystal's structure and ground state.", "Only some starts reach its moments, and DFT often gives such a metal moments that the real one lacks, so this one's may not be real."]}, "run_times": {"this_property": ["Our DFT code, r²SCAN single point with density of states (12 atoms, 11×11×11 k-mesh, 20×20×20 k-mesh for the density of states, spin-polarised): 8.1 min on 16 vCPUs (AMD EPYC)."]}}